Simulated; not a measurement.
{"formula": "C18H14N4", "space_group": "P-1", "property": "relaxed structure and formation energy", "method": {"name": "r²SCAN+rVV10", "program": "dft", "known_error": "On molecular and organic crystals with hydrogen in our tests, none with a Hubbard U, it put 14 formation energies 0.1 eV per atom below their measured enthalpies, and made volumes 5% too small, on average. Its competing phases and elements may have used any of our builds. Put on one zero, their energies agreed within 0.13 meV per atom in nine of ten, but about one magnetic run in fifty ended in another state."}, "notes": ["The hull is built from a list of measured and predicted phases of these elements, in the same method. Most of those were relaxed by a learned potential and then loosely by DFT, which in a few left the potential's cell as it was.", "The formation energy leaves out zero-point energy, which matters with so much hydrogen.", "The cohesive energy is relative to free atoms, and not to free molecules.", "An organic compound can lie far above the hull and still keep, since its bonds change only over high barriers.", "The groups are judged by their atoms' distances, and leave out bonds to metals.", "A label such as C1 counts that element's sites, in the structure's order.", "The formation energy is relative to graphite, H₂ molecules and N₂ molecules.", "Our list of phases has no other structure of this formula, so none was compared.", "In a crystal of molecules, the gap in r²SCAN+rVV10 was typically 35 to 45% narrower than by G₀W₀ in our tests."], "structure": {"cell": {"a": 5.853, "b": 9.364, "c": 12.672, "alpha": 109.94, "beta": 91.51, "gamma": 96.53}, "sites": [["C", "2i", 0.024, 0.3052, 0.1504], ["C", "2i", 0.0215, 0.8382, 0.1591], ["C", "2i", 0.0282, 0.3059, 0.2723], ["C", "2i", 0.0648, 0.3741, 0.7089], ["C", "2i", 0.0605, 0.5873, 0.1831], ["C", "2i", 0.0808, 0.5898, 0.3778], ["C", "2i", 0.0944, 0.4421, 0.1237], ["C", "2i", 0.111, 0.4446, 0.3661], ["C", "2i", 0.1208, 0.8573, 0.5218], ["C", "2i", 0.1442, 0.7137, 0.1452], ["C", "2i", 0.2007, 0.72, 0.7951], ["C", "2i", 0.2053, 0.718, 0.4707], ["C", "2i", 0.294, 0.9474, 0.0766], ["C", "2i", 0.3078, 0.4552, 0.7304], ["C", "2i", 0.3517, 0.7208, 0.0936], ["C", "2i", 0.3635, 0.6077, 0.7689], ["C", "2i", 0.4266, 0.7111, 0.512], ["C", "2i", 0.45, 0.9535, 0.6346], ["H", "2i", 0.0504, 0.1258, 0.5025], ["H", "2i", 0.0745, 0.2514, 0.6777], ["H", "2i", 0.07, 0.1999, 0.0916], ["H", "2i", 0.0807, 0.2021, 0.2791], ["H", "2i", 0.1411, 0.1554, 0.8013], ["H", "2i", 0.1816, 0.4226, 0.0463], ["H", "2i", 0.2124, 0.426, 0.432], ["H", "2i", 0.2765, 0.8391, 0.8256], ["H", "2i", 0.3526, 0.0415, 0.0479], ["H", "2i", 0.446, 0.3839, 0.7156], ["H", "2i", 0.4618, 0.6312, 0.0822], ["H", "2i", 0.4501, 0.9505, 0.3003], ["H", "2i", 0.4556, 0.3455, 0.2169], ["H", "2i", 0.5091, 0.6091, 0.4742], ["N", "2i", 0.0938, 0.9537, 0.1247], ["N", "2i", 0.2418, 0.9751, 0.6028], ["N", "2i", 0.4278, 0.8364, 0.0597], ["N", "2i", 0.4512, 0.1737, 0.4064]], "relaxed_in": "r²SCAN+rVV10", "before_relaxation": {"source": "a measured one from the Crystallography Open Database", "space_group": "P-1", "cell": {"a": 5.969, "b": 9.419, "c": 12.889, "alpha": 109.12, "beta": 92.77, "gamma": 96}, "sites": [["C", "2i", 0.0255, 0.3168, 0.1545], ["C", "2i", 0.0256, 0.8455, 0.1574], ["C", "2i", 0.0349, 0.3162, 0.2736], ["C", "2i", 0.0536, 0.3644, 0.7086], ["C", "2i", 0.0637, 0.5965, 0.1851], ["C", "2i", 0.0887, 0.5962, 0.3774], ["C", "2i", 0.0928, 0.4534, 0.1275], ["C", "2i", 0.1173, 0.4529, 0.3662], ["C", "2i", 0.1178, 0.8546, 0.5249], ["C", "2i", 0.1447, 0.7224, 0.1461], ["C", "2i", 0.1928, 0.707, 0.7922], ["C", "2i", 0.2087, 0.7227, 0.4711], ["C", "2i", 0.2877, 0.9506, 0.0749], ["C", "2i", 0.293, 0.4437, 0.7293], ["C", "2i", 0.3449, 0.7279, 0.0959], ["C", "2i", 0.349, 0.5932, 0.766], ["C", "2i", 0.4292, 0.7192, 0.5101], ["C", "2i", 0.4414, 0.9517, 0.6355], ["H", "2i", 0.0328, 0.137, 0.4975], ["H", "2i", 0.0597, 0.2526, 0.6812], ["H", "2i", 0.0665, 0.222, 0.1002], ["H", "2i", 0.0814, 0.2213, 0.2821], ["H", "2i", 0.1112, 0.1516, 0.8076], ["H", "2i", 0.1657, 0.4393, 0.0616], ["H", "2i", 0.2012, 0.4386, 0.4258], ["H", "2i", 0.2685, 0.8139, 0.8187], ["H", "2i", 0.3381, 0.0314, 0.0494], ["H", "2i", 0.4122, 0.3823, 0.7151], ["H", "2i", 0.4333, 0.6472, 0.0866], ["H", "2i", 0.4759, 0.9664, 0.3066], ["H", "2i", 0.4941, 0.3705, 0.2239], ["H", "2i", 0.4992, 0.6315, 0.4761], ["N", "2i", 0.0934, 0.9592, 0.1217], ["N", "2i", 0.2322, 0.9702, 0.6068], ["N", "2i", 0.4195, 0.8405, 0.0599], ["N", "2i", 0.4521, 0.169, 0.4078]]}}, "values": {"formation_energy_eV_per_atom": 0.101, "energy_above_hull_meV_per_atom": 281, "cohesive_energy_eV_per_atom": 5.19, "band_gap_eV": 2.84, "gap_is_direct": true, "least_direct_gap_eV": 2.84, "density_g_per_cm3": 1.47, "volume_Å3_per_atom": 8.99, "magnetic_order": "none", "covalent_groups_of_non_metals_per_formula_unit": {"C18H14N4": 1}, "dimensions_of_bonding": 0, "is_polar": false, "nearest_neighbours_Å": {"C–H": 1.08, "C–N": 1.33, "C–C": 1.34}, "neighbours": {"C1, C3, C4 and C11": "1 H at 1.08 to 1.09 Å and 3 C at 1.45 to 1.54 Å", "C2, C9, C15 and C17": "1 H at 1.09 Å, 1 N at 1.33 to 1.34 Å and 1 C at 1.40 Å (N–C–C 123 to 124°)", "C5, C6, C10 and C12": "3 C at 1.35 to 1.52 Å", "C7, C8 and C16": "1 H at 1.08 to 1.09 Å and 2 C at 1.34 to 1.46 Å (C–C–C 126 to 128°)", "C13 and C18": "1 H at 1.09 Å and 2 N at 1.33 Å (N–C–N 126°)", "C14": "1 H at 1.09 Å and 2 C at 1.34 and 1.51 Å (C–C–C 124°)", "H1, H2, H3, H4, H5, H6, H7, H8, H9, H10, H11, H12, H13 and H14": "1 C at 1.08 to 1.09 Å", "N1, N2, N3 and N4": "2 C at 1.33 to 1.34 Å (116 to 117° apart)"}, "lowest_mixture_of_other_formulas": [{"formula": "C", "share_of_atoms": 0.486}, {"formula": "NH3", "space_group": "P2_13", "share_of_atoms": 0.444, "formation_energy_eV_per_atom": -0.365, "structure_is_from": "the Materials Project"}, {"formula": "CH4", "space_group": "I-43m", "share_of_atoms": 0.069, "formation_energy_eV_per_atom": -0.258, "structure_is_from": "the Materials Project"}], "energy_above_that_mixture_meV_per_atom": 281}, "measured": ["Measured at 150 K: a = 5.969 Å, b = 9.419 Å, c = 12.889 Å, α = 109.12°, β = 92.77° and γ = 96.00° (Patel et al., Journal of the American Chemical Society, 2020; COD 4134176). The relaxed volume is 4.6% smaller. In the measured cell, the relaxed fractional coordinates put every atom but H within 0.15 Å of its measured place, and every H within 0.30 Å. A measured place of H is often rough, above all where it was found with X-rays, which hardly see H and put it too near the atom that it is bonded to."], "notes_on_the_results": {"notes": ["DFT reaches this structure both by itself and after a learned potential has taken the relaxation's first steps. No distortion of lower symmetry was looked for, except any that an order of spins or orbitals brings, so the crystal may be unstable against one.", "The strongest bonds, judged by their lengths, form separate C₁₈H₁₄N₄ groups, and the shortest contact between those is H–H at 2.11 Å. Between atoms other than H it is C–N at 3.26 Å.", "No moments survive from a start with parallel spins.", "The band gap is direct, at the zone-boundary point k = (0, 0.5, 0). Here k is in the reciprocal axes of the conventional cell."]}, "run_times": {"relaxation_and_ground_state": ["The learned potential PET-MAD, first guess at the structure, which DFT may not use (72 atoms): 49 s on 4 vCPUs (Intel Xeon).", "r²SCAN+rVV10 single point, 2 runs (72 atoms, spin-polarised): 27 s (24 k-points) and 30 s (18 k-points) on 16 vCPUs (Intel Xeon).", "r²SCAN+rVV10 relaxation, 3 runs (72 atoms): from 29 s (12 k-points, 11 steps) to 47 s (18 k-points, 13 steps) on 16 vCPUs (Intel Xeon), summing to 1.9 min.", "r²SCAN+rVV10 single point with band energies, 2 runs (72 atoms, 24 k-points): 26 s (bands at 24 k-points) and 36 s (bands at 80 k-points) on 16 vCPUs (Intel Xeon).", "Together these used 66 vCPU-minutes."]}}